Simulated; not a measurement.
{"formula": "Hf3GeC2", "space_group": "P6_3/mmc", "property": "relaxed structure and formation energy", "method": {"name": "r²SCAN", "program": "dft", "known_error": "On alloys and other crystals with few anions or none in our tests, it missed measured formation enthalpies by 0.05 eV per atom and volumes by 1.5% on average. Its competing phases and elements may have used any of our builds. Put on one zero, their energies agreed within 0.13 meV per atom in nine of ten, but about one magnetic run in fifty ended in another state."}, "notes": ["A learned potential took the relaxation's first steps, and DFT finished it. No distortion of lower symmetry was looked for, except any that an order of spins or orbitals brings, so the crystal may be unstable against one.", "The values with spin–orbit coupling rest on a further run, with no atom moved. All the others leave it out.", "The hull is built from a list of measured and predicted phases of these elements, in the same method. Most of those were relaxed by a learned potential and then loosely by DFT, which in a few left the potential's cell as it was.", "In our tests the cohesive energies of 22 transition metals missed by 0.4 eV per atom on average, and a compound carries its elements' errors in proportion.", "The states at the Fermi level are averaged over about 0.1 eV.", "A label such as Hf1 counts that element's sites, in the structure's order.", "Our list of phases has no other structure of this formula, so none was compared."], "structure": {"cell": {"a": 3.307, "c": 18.679}, "sites": [["Hf", "2a", 0, 0, 0], ["Hf", "4f", "1/3", "2/3", 0.1366], ["Ge", "2b", 0, 0, 0.25], ["C", "4f", "1/3", "2/3", 0.5736]], "relaxed_in": "r²SCAN", "before_relaxation": {"source": "a calculated one, made by putting other elements into a structure from the Materials Project or the Crystallography Open Database and relaxing it with the learned potential PET-OMat", "space_group": "P6_3/mmc", "cell": {"a": 3.315, "c": 18.754}, "sites": [["Hf", "2a", 0, 0, 0], ["Hf", "4f", "1/3", "2/3", 0.1367], ["Ge", "2b", 0, 0, 0.25], ["C", "4f", "1/3", "2/3", 0.5734]]}}, "values": {"formation_energy_eV_per_atom": -0.985, "energy_above_hull_meV_per_atom": 0, "cohesive_energy_eV_per_atom": 7.35, "band_gap_eV": 0.0, "states_at_fermi_level_per_eV_per_atom": 0.25, "unenhanced_sommerfeld_coefficient_mJ_per_K2_per_mol_of_atoms": 0.59, "density_g_per_cm3": 11.87, "volume_Å3_per_atom": 14.74, "magnetic_order": "none", "formation_energy_with_spin_orbit_eV_per_atom": -0.986, "band_gap_with_spin_orbit_eV": 0.0, "states_at_fermi_level_with_spin_orbit_per_eV_per_atom": 0.25, "dimensions_of_bonding": 3, "is_polar": false, "nearest_neighbours_Å": {"Hf–C": 2.24, "Hf–Ge": 2.85}, "neighbours": {"Hf1": "6 C at 2.35 Å and 12 Hf (6 at 3.19 and 6 at 3.31 Å) [HfC₆ octahedron]", "Hf2": "3 C at 2.24 Å, 3 Ge at 2.85 Å and 9 Hf (3 at 3.19 and 6 at 3.31 Å)", "Ge": "6 Hf at 2.85 Å [distorted trigonal prism]", "C": "6 Hf (3 at 2.24 and 3 at 2.35 Å) [CHf₆ octahedron, angles 88 to 95°]"}, "shortest_distances_of_other_pairs_Å": {"Ge–Ge": 3.31}, "lowest_mixture_of_other_formulas": [{"formula": "Hf4GeC3", "space_group": "P6_3/mmc", "share_of_atoms": 0.889, "formation_energy_eV_per_atom": -1.013, "structure_is_by_analogy": true}, {"formula": "Hf5Ge4", "space_group": "Pnma", "share_of_atoms": 0.083, "formation_energy_eV_per_atom": -0.763, "structure_is_from": "the Materials Project"}, {"formula": "HfGe2", "space_group": "Cmcm", "share_of_atoms": 0.028, "formation_energy_eV_per_atom": -0.479, "structure_is_from": "the Materials Project"}], "energy_above_that_mixture_meV_per_atom": -8}, "notes_on_the_results": {"notes": ["Through its 6 C, Hf1 shares edges with 12 Hf, and corners with 6 Hf (Hf–C–Hf 176°). Through its 3 C, Hf2 shares edges with 3 Hf, and corners with 9 Hf (Hf–C–Hf 95 to 176°). That count leaves out Ge.", "The formation energy is relative to hcp Hf, diamond Ge and graphite.", "The relaxed crystal is itself among the listed phases, one built by analogy with a form of Ti₃GeC₂.", "No lower state came from starting with parallel spins.", "Its electrons could fill whole bands, but these overlap the next by at least 1.89 eV."]}, "run_times": {"relaxation_and_ground_state": ["r²SCAN single point, 5 runs (12 atoms): from 16 s (98 k-points, spin-polarised) to 33 s (675 k-points) on 4 vCPUs (Intel Xeon), summing to 2.1 min.", "r²SCAN relaxation, 2 runs (12 atoms): 17 s (242 k-points, 6 steps) and 35 s (675 k-points, 3 steps) on 4 vCPUs (Intel Xeon 6975P-C).", "r²SCAN single point with band energies (12 atoms, 432 k-points, bands at 138 k-points): 20 s on 4 vCPUs (AMD EPYC 9R45).", "r²SCAN single point with density of states (12 atoms, 162 k-points, 1,296-point k-mesh for the density of states): 16 s on 4 vCPUs (Intel Xeon 6975P-C).", "r²SCAN+SOC single point with density of states (12 atoms, 162 k-points, 1,296-point k-mesh for the density of states): 30 s on 16 vCPUs (AMD EPYC).", "Together these used 22 vCPU-minutes."]}}